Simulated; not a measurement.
{"formula": "Ni2VGa", "space_group": "I4/mmm", "property": "electric field gradients and quadrupole couplings", "method": {"name": "r²SCAN", "program": "our DFT code", "known_error": "In our tests on 74 crystals, none a known magnet or with a U, 83 quadrupole couplings lay typically 10% from the measured ones, but small ones can be far off, and in four salts with nearly degenerate d orbitals Fe's Mössbauer splittings were mostly 1.6 to 3 times too large."}, "notes": ["The gradients are for atoms at rest. Vzz is the tensor's principal value of largest size. A coupling is the size of eQVzz/h, for the isotope's tabulated quadrupole moment Q (Stone, IAEA, INDC(NDS)-0833, 2021).", "The gradient at Ni is less sure than the known error says. In our repeats of gradients over 0.3 × 10²¹ V/m² that passed our other checks, our DFT code's and VASP's sizes differed by over a quarter at 17 of 48 sites of Ni and 12 of 44 of Ir, against 4% of all others.", "The gradients are those of the magnetic state, whose order, uneven filling of the orbitals or slight distortion can give a site a gradient or an asymmetry that the structure's symmetry forbids. Where it makes a site's atoms differ, the largest is given. An NQR line leaves out the hyperfine field of that order, which would split it.", "The remaining notes are on the crystal's structure and ground state.", "r²SCAN can give a metal moments that are too large, or that the real one lacks, and can choose the wrong order."], "caution": "Some of these results are doubtful; see the notes after them.", "structure": {"cell": {"a": 3.912, "c": 6.235}, "sites": [["Ni", "4d", 0, 0.5, 0.25], ["V", "2a", 0, 0, 0], ["Ga", "2b", 0, 0, 0.5]], "relaxed_in": "r²SCAN", "starting_structure": "a guess, made by putting other elements into another crystal's structure, and relaxing or resizing it with learned potentials"}, "values": {"sites": {"Ni": {"Vzz_1e21_V_per_m2": 0.95, "asymmetry": 0.0, "isotope": "61Ni", "quadrupole_coupling_size_MHz": 3.71, "highest_NQR_line_MHz": 1.85}, "V": {"Vzz_1e21_V_per_m2": 2.53, "asymmetry": 0.0, "isotope": "51V", "quadrupole_coupling_size_MHz": 3.18, "highest_NQR_line_MHz": 0.68}, "Ga": {"Vzz_1e21_V_per_m2": 2.87, "asymmetry": 0.0, "Vzz_axis": "along c", "isotope": "69Ga", "quadrupole_coupling_size_MHz": 11.9, "highest_NQR_line_MHz": 5.94}}}, "ground_state": {"method": "r²SCAN", "program": "our DFT code", "energy_above_hull_meV_per_atom": 10, "magnetic_order": "antiferromagnetic", "kind_of_order_is_decided_in_this_method": false}, "notes_on_the_results": {"notes": ["By Löwdin's projections, Ga's p orbital along the axis of Vzz holds 0.96 electrons, and the two across it 0.99 each on average. These counts move charge from anions to cations, so they compare only between sites with like neighbours, and to about 0.03 electron. In our tests an imbalance of under 0.2 electron followed the gradient poorly.", "At Ni and V, a coarser mesh of k-points may change the gradient by up to a quarter, or by 0.04 × 10²¹ V/m² where it is small.", "The remaining notes are on the crystal's structure and ground state.", "The magnetic order is undecided, since the lowest states are too close to rank with confidence."]}, "run_times": {"this_property": ["Our DFT code, r²SCAN single point with electric field gradients, 2 runs (8 atoms, spin-polarised): 32 s (1,792 k-points) and 37 s (4,050 k-points) on 16 vCPUs (AMD EPYC).", "Our DFT code, r²SCAN single point (8 atoms, 2,400 k-points, spin-polarised): 29 s on 16 vCPUs (Intel Xeon).", "Together these used 26 vCPU-minutes."]}}